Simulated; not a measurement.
{"formula": "RbAuF2", "space_group": "P6_3/mmc", "property": "spin–orbit splittings at the band edges", "method": {"name": "r²SCAN with spin–orbit coupling", "program": "dft", "known_error": "In our tests on 11 semiconductors with no atom heavier than tellurium, r²SCAN's split-off energies were typically 5% under the measured ones (in Carrier and Wei, arXiv:cond-mat/0403409), while its gaps are usually too narrow, and its spin splittings have had only one test against measurement (Sakano et al., arXiv:1205.3005)."}, "notes": ["The bands, and so the gap, were made self-consistent with spin–orbit coupling, with no atom moved.", "The crystal has an inversion, which with time reversal keeps every level twofold, so no band's spins are split.", "The remaining notes are on the crystal's structure and ground state.", "In our tests on compounds of Rh, Ir, Pd, Pt or Au with oxygen or a halogen, the gap in r²SCAN was typically 30 to 50% narrower than HSE06's, which may itself be too wide.", "With spin–orbit coupling a gap in r²SCAN is usually too narrow, so it needn't be nearer the real one than the gap without."], "values": {"r²SCAN_gap_without_the_coupling_eV": 3.57, "r²SCAN_gap_with_the_coupling_eV": 3.32, "valence_top_at": "K", "conduction_bottom_at": "Γ", "valence_spin_splitting_meV": 0, "valence_spin_splitting_coefficient_α_eV_Å": 0, "conduction_spin_splitting_meV": 0, "conduction_spin_splitting_coefficient_α_eV_Å": 0}, "structure": {"cell": {"a": 4.305, "c": 12.879}, "sites": [["Rb", "2a", 0, 0, 0], ["Au", "2c", "1/3", "2/3", 0.25], ["F", "4f", "1/3", "2/3", 0.0963]], "relaxed_in": "r²SCAN", "starting_structure": "a calculated one from the Alexandria database"}, "ground_state": {"method": "r²SCAN", "program": "dft", "energy_above_hull_meV_per_atom": 105, "magnetic_order": "none"}, "notes_on_the_results": {"notes": ["Without the coupling, neither edge is a threefold level that lies clear of the other bands, so no split-off energy is given."]}, "run_times": {"this_property": ["r²SCAN+SOC single point with band energies (8 atoms, 54 k-points, with a search for the band edges over many further k-points): 6 s on 16 vCPUs (Intel Xeon)."]}}